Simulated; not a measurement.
{"fragment": "NH2", "formula": "H2N", "covered_by": "hfac*, 2 in the cell, or 1.3 a nm²", "abbreviations": {"hfac": "hexafluoroacetylacetonate, C5HO2F6"}, "face": "Ru(0001)", "about": "Part of a network of reactions for the thermal atomic layer deposition of Ru on itself. The slab was cut from the crystal at rev-vdW-DF2's lattice (a = 2.711, c = 4.276 Å), and is 6.4 Å thick, with its lowest 50% of atoms held. In rev-vdW-DF2's tests of this slab with Cl, CO and an adatom, a finer k-mesh than the energies' moved an energy of adsorption by up to 0.01 eV (0.5%), a wider cell (where the site was the same) by 0.01 eV (0.6%), and more held layers by 0.07 eV (3.3%), where the percentages are of those energies' mean size.", "method": "Plane-wave PAW DFT in our DFT code. rev-vdW-DF2 made the structures and vibrations, from starts that learned potentials proposed, and r²SCAN+rVV10, optB88-vdW and RPBE are single points on those structures. optB88-vdW is close kin to rev-vdW-DF2, so their agreement shows little. RPBE has no dispersion, so it binds large fragments too weakly, to the slab and to each other. A star marks what is adsorbed. Energies are electronic, with no zero-point energy unless they say so. PET-MAD ran with D3 dispersion. The slab is Ru100, with its lowest 50 atoms held, in a cell of 1.59 nm² by 25 Å, with a dipole correction. Its k-mesh is 2×2 shifted for structures and 3×3 shifted for energies, which are extrapolated from a Gaussian smearing of 0.2 eV. Each energy had a search for lower electronic states. rev-vdW-DF2's also tested for a magnet, and the other methods have spin only where it found one. In a bond or a structure the slab's atoms are marked (s) and the layer's (l), and z is from the slab's highest atom under the layer alone. Atoms count as bonded within 1.22 times the sum of their covalent radii plus 0.1 Å, and hollows of different stacking aren't told apart. Wavenumbers are with the slab held still, so by the reduced mass the stretch of a bond to one of its atoms is too low, by up to about half where that atom is much the lighter. The layer is held still too, so the stretch of a heavy atom's bond to one of its light atoms can be several times too low. The layer's copies are spectators, and whatever the equation names is added to them. Every structure has that same count, which stay whole on the slab but are arranged anew, and its energy is taken against the layer alone, as its own search arranged it, which needn't be the lowest way. What is added can squeeze the spectators into the rest of a small cell, which can cost more than on a wide face at this coverage. Only a metal atom that is added, bare or in a complex, may bond to spectators, and not if one of its ligands is their like. Any other bond to one counts as another species, and so as another step. Whether such a layer would form, or last at a process's temperature, isn't tested here.", "the_layer_alone_in_rev-vdW-DF2": {"copies_by_their_bonds": {"C to 1 Ru (×2); C to 2 Ru; O to 2 Ru (×2)": 2}}, "known_errors": ["Against 9 binding energies of H, O and small molecules on Ru, Rh and Ir, derived from measurements, the mean absolute error was 0.33 eV (29% of the mean size) in rev-vdW-DF2, 0.49 (43%) in r²SCAN+rVV10, 0.33 (29%) in optB88-vdW and 0.29 (25%) in RPBE. In rev-vdW-DF2, all of them were too strong. RPBE's error is mostly that of NH₃ and two alkanes, which it binds too weakly or not at all. In rev-vdW-DF2, 7 differences between them of over 0.2 eV (0.61 on average) were 25% off, and 100% had the right sign. So rev-vdW-DF2 missed our pass mark (0.2 eV and 25%, with differences under 50% off and 85% right in sign). Trends between faces are barely tested. No measured case had a halogen, a precursor or a large ligand, or was on Mo or a compound.", "That check is of clean faces. Among spectators only two values were checked, water's binding among O on Ru and CO's barrier to burning among O on Rh (with 0.44 of a layer, against the measured 0.5), and the mean absolute error was 0.18 eV (20% of the mean size) in rev-vdW-DF2, 0.33 (37%) in r²SCAN+rVV10, 0.18 (21%) in optB88-vdW and 0.27 (30%) in RPBE. These are too few for a pass.", "A lower arrangement may exist. A fragment that is no step's reactant has seldom had such a start.", "Of 161 random states and tops on covered faces, a search twice as long from another seed found one lower by over 0.1 eV for 29 (18%), by 1.12 eV at most, and only a higher one for 25. It found one for 1 of the 2 that had none.", "In 14 random cases with no spin in the narrower cells, VASP's r²SCAN+rVV10 gave the saddles' heights over their two ends within 0.008 eV of this program's on average (1.0% of their mean size), and 0.04 eV at worst."], "search": "The learned potential PET-MAD relaxed 73 starts, and then 32 changes to the lowest. Some were set aside, as it bonded to a spectator (3 starts). Another learned potential relaxed the lowest again. DFT relaxed 4 of the proposed structures.", "reaction": "NH3(g) → NH2* + 0.5 H2(g)", "its_energy_eV": {"covered": {"rev-vdW-DF2": -0.8, "r²SCAN+rVV10": -0.86, "optB88-vdW": -0.81, "RPBE": -0.14, "range": "0.72 eV, 110% of their mean size (0.06 eV without RPBE)", "signs": "agree"}, "clean": {"rev-vdW-DF2": -0.75, "r²SCAN+rVV10": -0.81, "optB88-vdW": -0.73, "RPBE": -0.18}}, "rise_from_the_clean_face_eV": {"rev-vdW-DF2": -0.05, "r²SCAN+rVV10": -0.04, "optB88-vdW": -0.07, "RPBE": 0.05, "range": "0.12 eV, of values near zero (0.03 eV without RPBE)", "signs": "differ, but only by RPBE's"}, "in_rev-vdW-DF2": {"bonded": "N to 2 Ru", "bonded_on_the_clean_face": "N to 2 Ru", "bonds_to_the_slab_Å": {"N1–Ru(s)": [2.11, 2.11]}, "own_bonds_Å": {"N1–H2": 1.03, "N1–H3": 1.02}, "bader_charge_e": -0.29, "bader_charges_e": {"N1": -1.05, "H2": 0.4, "H3": 0.37}, "work_function_eV": {"the_layer_alone": 5.59, "with_it": 5.37}, "wavenumbers_cm-1": "201 299 484 658 678 732 1506 3308 3403", "to_the_nearest_spectators_Å": ["H2–O(l) 2.21", "H3–F(l) 4.47"], "structure_Å": "N1 0.00 0.00 1.60; H2 0.10 0.84 2.18; H3 -0.03 -0.82 2.21; Ru(s) -1.33 0.09 -0.04; Ru(s) 1.29 0.03 -0.07; O(l) 1.24 2.65 1.65; F(l) 4.02 -2.45 3.15"}, "notes": ["Some of the clean face's values are from a cell of another width."], "run_times": ["a search for a fragment's layers with the learned potential PET-MAD (212 atoms): 6,185 s on 16 vCPUs (AMD EPYC).", "anneals by molecular dynamics, and relaxations with a learned potential, and not DFT (128 atoms): 89 s on one shared H100.", "relaxations with a learned potential, and not DFT, 2 runs (128 to 131 atoms): 1 to 2 s each on one shared H100.", "rev-vdW-DF2 relaxation of a slab in our DFT code, 8 runs (128 to 131 atoms): 179 to 399 s each on 16 vCPUs (AMD EPYC, Intel Xeon).", "a run of our DFT code that needed more memory, 2 runs (128 to 131 atoms): 363 to 1,978 s each on 16 vCPUs (AMD EPYC, Intel Xeon).", "rev-vdW-DF2 single point on a slab in our DFT code, with a search for lower electronic states, 2 runs (128 to 131 atoms): 417 to 447 s each on 32 vCPUs (AMD EPYC).", "a search for a fragment's poses with the learned potential PET-MAD (103 atoms): 117 s on 16 vCPUs (Intel Xeon).", "a search for a fragment's poses among spectators with the learned potential PET-MAD (131 atoms): 453 s on 16 vCPUs (AMD EPYC).", "rev-vdW-DF2 single point on a slab in our DFT code, with a search for lower electronic states, 2 runs (128 atoms): 69 to 893 s each on 16 vCPUs (AMD EPYC).", "r²SCAN+rVV10 single point on a slab in our DFT code, with a search for lower electronic states, 2 runs (128 to 131 atoms): 574 to 666 s each on 16 vCPUs (Intel Xeon).", "optB88-vdW single point on a slab in our DFT code, with a search for lower electronic states, 2 runs (128 to 131 atoms): 141 to 392 s each on 16 vCPUs (AMD EPYC, Intel Xeon).", "RPBE single point on a slab in our DFT code, with a search for lower electronic states, 2 runs (128 to 131 atoms): 119 to 340 s each on 16 vCPUs (AMD EPYC, Intel Xeon).", "rev-vdW-DF2 force constants of an adsorbate by finite differences in our DFT code (131 atoms): 1,276 s on 16 vCPUs (AMD EPYC)."]}